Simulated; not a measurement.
{"series": "W on C's site in different crystals, at a charge of 0, as a scatterer of heat", "what_changes": "the host, in order of its own conductivity", "about": "These values are gathered from the members' own records, and the series may have further members that aren't given here. A pair of members is compared in the methods that have both. The methods disagree on it if two put it in opposite orders, each by more than any stated margin, and it's otherwise too close to tell if one is within that margin. Signs are counted likewise. A percentage is null where the mean size is within the margin. Agreement between methods doesn't show that they're right.", "quantities": [{"quantity": "the thermal resistivity that 1e20 defects per cm³ add at 300 K, in m K/kW", "methods_and_checks": ["Each value is from VASP's force constants in that method, our T-matrix for one defect, and phono3py's Boltzmann equation, with our own sum over the three lowest branches. HSE06 and PBEsol take part of their force constants from r²SCAN, so the three aren't independent. Scattering by free carriers is left out, and for dopants that give them the measured added resistivity is typically four times r²SCAN's. For other impurities r²SCAN's is typically off by a factor of 1.6, either way. Both missed our pass mark of 1.5. Defects nearly always lower the conductivity, so the tally of signs says little here."], "members": [{"member": "4H-SiC", "note": "It's at 2b (0.3333, 0.6667, 0.4381). In r²SCAN the guest has moved 1.1 Å off the site of the C that it replaces, so it isn't a plain substitution, and is more like an interstitial beside a vacancy.", "r²SCAN": 8.6, "HSE06": 8.31, "PBEsol": 9.03}, {"member": "diamond", "r²SCAN": 2.06, "HSE06": 1.93, "PBEsol": 2.03}], "agreement": {"all methods": {"on_each_member's_sign": {"agree": 2, "disagree": 0}, "on_each_pair's_order": {"agree": 1, "disagree": 0}}, "HSE06 against r²SCAN": {"on_each_member's_sign": {"agree": 2, "disagree": 0}, "on_each_pair's_order": {"agree": 1, "disagree": 0}, "mean_difference": -0.21, "mean_absolute_difference_as_percent_of_the_mean_size": 3.9, "mean_absolute_difference_in_changes_between_members_as_percent_of_their_mean_size": 2.4}, "PBEsol against r²SCAN": {"on_each_member's_sign": {"agree": 2, "disagree": 0}, "on_each_pair's_order": {"agree": 1, "disagree": 0}, "mean_difference": 0.2, "mean_absolute_difference_as_percent_of_the_mean_size": 4.3, "mean_absolute_difference_in_changes_between_members_as_percent_of_their_mean_size": 7.0}}}, {"quantity": "the fall in the conductivity, as a mean over directions, at 300 K with 1e20 defects per cm³, in per cent", "methods_and_checks": ["Each value is from VASP's force constants in that method, our T-matrix for one defect, and phono3py's Boltzmann equation, with our own sum over the three lowest branches. HSE06 and PBEsol take part of their force constants from r²SCAN, so the three aren't independent. Scattering by free carriers is left out, and for dopants that give them the measured added resistivity is typically four times r²SCAN's. For other impurities r²SCAN's is typically off by a factor of 1.6, either way. Both missed our pass mark of 1.5. Defects nearly always lower the conductivity, so the tally of signs says little here."], "members": [{"member": "4H-SiC", "note": "It's at 2b (0.3333, 0.6667, 0.4381). In r²SCAN the guest has moved 1.1 Å off the site of the C that it replaces, so it isn't a plain substitution, and is more like an interstitial beside a vacancy.", "r²SCAN": 78.0, "HSE06": 79.0, "PBEsol": 78.9}, {"member": "diamond", "r²SCAN": 82.3, "HSE06": 82.9, "PBEsol": 81.8}], "agreement": {"margin": 1.0, "all methods": {"on_each_member's_sign": {"agree": 2, "disagree": 0}, "on_each_pair's_order": {"agree": 1, "disagree": 0}}, "HSE06 against r²SCAN": {"on_each_member's_sign": {"agree": 2, "disagree": 0}, "on_each_pair's_order": {"agree": 1, "disagree": 0}, "mean_difference": 0.8, "mean_absolute_difference_as_percent_of_the_mean_size": 1.0, "mean_absolute_difference_in_changes_between_members_as_percent_of_their_mean_size": 9.3}, "PBEsol against r²SCAN": {"on_each_member's_sign": {"agree": 2, "disagree": 0}, "on_each_pair's_order": {"agree": 1, "disagree": 0}, "mean_difference": 0.2, "mean_absolute_difference_as_percent_of_the_mean_size": 0.9, "mean_absolute_difference_in_changes_between_members_as_percent_of_their_mean_size": 32.6}}}, {"quantity": "the guest's mean stiffness against being moved alone, as a change in per cent from that of the atom that it replaces", "methods_and_checks": ["Each value is from VASP's force constants in that method, our T-matrix for one defect, and phono3py's Boltzmann equation, with our own sum over the three lowest branches. HSE06 and PBEsol take part of their force constants from r²SCAN, so the three aren't independent. Scattering by free carriers is left out, and for dopants that give them the measured added resistivity is typically four times r²SCAN's. For other impurities r²SCAN's is typically off by a factor of 1.6, either way. Both missed our pass mark of 1.5."], "members": [{"member": "4H-SiC", "note": "It's at 2b (0.3333, 0.6667, 0.4381). In r²SCAN the guest has moved 1.1 Å off the site of the C that it replaces, so it isn't a plain substitution, and is more like an interstitial beside a vacancy.", "r²SCAN": 30.0, "HSE06": 31.0, "PBEsol": 28.0}, {"member": "diamond", "r²SCAN": 12.0, "HSE06": 5.0, "PBEsol": 8.0}], "agreement": {"margin": 2.0, "all methods": {"on_each_member's_sign": {"agree": 2, "disagree": 0}, "on_each_pair's_order": {"agree": 1, "disagree": 0}}, "HSE06 against r²SCAN": {"on_each_member's_sign": {"agree": 2, "disagree": 0}, "on_each_pair's_order": {"agree": 1, "disagree": 0}, "mean_difference": -3.0, "mean_absolute_difference_as_percent_of_the_mean_size": 19.0, "mean_absolute_difference_in_changes_between_members_as_percent_of_their_mean_size": 44.4}, "PBEsol against r²SCAN": {"on_each_member's_sign": {"agree": 2, "disagree": 0}, "on_each_pair's_order": {"agree": 1, "disagree": 0}, "mean_difference": -3.0, "mean_absolute_difference_as_percent_of_the_mean_size": 14.3, "mean_absolute_difference_in_changes_between_members_as_percent_of_their_mean_size": 11.1}}}]}